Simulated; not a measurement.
{"formula": "CeSe2Br2", "space_group": "C2/m", "property": "electric field gradients and quadrupole couplings", "method": {"name": "r²SCAN+rVV10", "program": "dft", "known_error": "In our tests on 74 crystals, 83 quadrupole couplings of various elements lay typically 10% from the measured ones, and within 25% four times in five, though small ones can be far off."}, "notes": ["The gradients are for atoms at rest. Vzz is the tensor's principal value of largest size. A coupling is the size of eQVzz/h, for the isotope's tabulated quadrupole moment Q (Stone, IAEA, INDC(NDS)-0833, 2021). A site's number counts its element's sites in the structure's order.", "Spin–orbit coupling is left out, which can move the gradients at and beside Ce. In our tests it moved some heavy elements' by next to nothing, and Bi's in Bi₂Se₃ by over half.", "The remaining notes are on the crystal's structure and ground state.", "r²SCAN leaves the 4f electron of trivalent Ce at the Fermi level, which can make an insulator a metal. A partly filled 4f shell has several states in r²SCAN, and a calculation can end in one that is up to 0.1 eV per atom above the lowest."], "caution": "Some of these results are doubtful; see the notes after them.", "values": {"sites": {"Ce": {"Vzz_1e21_V_per_m2": null}, "Se1": {"Vzz_1e21_V_per_m2": 46.7, "asymmetry": 0.14}, "Se2": {"Vzz_1e21_V_per_m2": 47.1, "asymmetry": 0.15}, "Br": {"Vzz_1e21_V_per_m2": -8.19, "asymmetry": 0.8, "Vzz_axis": "at 88° to its shortest bond (to Ce)", "isotope": "79Br", "quadrupole_coupling_size_MHz": 61.1, "highest_NQR_line_MHz": 33.7}}}, "structure": {"cell": {"a": 7.098, "b": 13.341, "c": 7.102, "beta": 112.45}, "sites": [["Ce", "4g", 0, 0.148, 0], ["Se", "4i", 0.1406, 0, 0.333], ["Se", "4i", 0.3317, 0, 0.1321], ["Br", "8j", 0.2716, 0.2973, 0.253]], "relaxed_in": "r²SCAN+rVV10", "starting_structure": "a calculated one from the Alexandria database"}, "ground_state": {"method": "r²SCAN+rVV10", "program": "dft", "energy_above_hull_meV_per_atom": 66, "magnetic_order": "none"}, "notes_on_the_results": {"notes": ["In 10²¹ V/m², Vzz comes out as −3.85 (asymmetry 0.40) at Ce. That isn't given as a value, since the f shell may be partly filled, and this calculation can't be relied on for which of its orbitals are filled.", "By Löwdin's projections, Br's p orbital along the axis of Vzz holds 1.84 electrons, and the two across it 1.73 each on average. These counts move charge from anions to cations, so they compare only between sites with like neighbours, and to about 0.03 electron. In our tests an imbalance of under 0.2 electron followed the gradient poorly.", "Where the asymmetry is near 1, Vzz's sign and axis say little.", "The remaining notes are on the crystal's structure and ground state.", "The crystal's relaxation moved far from the starting structure.", "At its size, the gap in r²SCAN+rVV10 is typically 20 to 40% too narrow, by our tests, and can be under half the real one.", "Its Ce comes out tetravalent, with no moment, which is doubtful in a compound without N, O, F or Cl: in our tests Ce was trivalent in all 30 such compounds that had a gap and a measured structure, though most of their formulas ask for that. So the real crystal, if it exists, may have moments on Ce, and then a narrower gap or none, whatever the method's usual error."]}, "run_times": {"this_property": ["r²SCAN+rVV10 single point with electric field gradients (10 atoms, 135 k-points): 50 s on 16 vCPUs (Intel Xeon).", "r²SCAN+rVV10 single point (10 atoms, 135 k-points): 39 s on 16 vCPUs (Intel Xeon).", "Together these used 24 vCPU-minutes."]}}